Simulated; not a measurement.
{"step": "CH3C* → CH2C* + H*", "face": "RuAl(100)", "about": "Part of a network of reactions for the thermal atomic layer deposition of RuAl on itself. The slab was cut from the crystal at rev-vdW-DF2's lattice (a = 2.993 Å), and is 8.8 Å thick, with its lowest 57% of atoms held and Al outermost. In rev-vdW-DF2 it had the lowest surface energy of 8 endings of 5 low-index faces that aren't polar, each in its smallest cell, at chemical potentials midway between those of the film's equilibria with its two neighbouring solids. In rev-vdW-DF2's tests of this slab with Cl, CO and an adatom, a finer k-mesh than the energies' moved an energy of adsorption by up to 0.02 eV (0.9%), a wider cell (where the site was the same) by 0.02 eV (0.9%), and more held layers by 0.02 eV (1.2%), where the percentages are of those energies' mean size.", "method": "Plane-wave PAW DFT in our DFT code. rev-vdW-DF2 made the structures and vibrations, from starts that learned potentials proposed, and r²SCAN+rVV10, optB88-vdW and RPBE are single points on those structures. optB88-vdW is close kin to rev-vdW-DF2, so their agreement shows little, and RPBE has no dispersion, so it binds large fragments too weakly. A star marks what is adsorbed. Each fragment is alone in its cell on a clean face, where a film that grows is crowded and rough. Energies are electronic, with no zero-point energy unless they say so. The slab is Al48Ru36, with its lowest 48 atoms held, in a cell of 1.07 nm² by 25 Å, with a dipole correction. Its k-mesh is 2×2 shifted for structures and 3×3 for energies, which are extrapolated from a Gaussian smearing of 0.2 eV. Each energy had a search for lower electronic states. rev-vdW-DF2's also tested for a magnet, and the other methods have spin only where it found one. Wavenumbers are with the slab held still, so by the reduced mass the stretch of a bond to one of its atoms is too low, by up to about half where that atom is much the lighter. Reactants and products are each at their lowest found, and apart, from runs that aren't among those timed here. Atoms count as bonded within 1.22 times the sum of their covalent radii plus 0.1 Å, and hollows of different stacking aren't told apart.", "search": "The learned potential PET-MAD began 18 scans and 40 guesses with the bonds half made, and refined the lowest, which it also tried at 24 other places. Another learned potential climbed from 32 copies of the lowest tops. DFT tried 1 of the lowest paths, and a lower one may exist. Moves between sites and conformers are taken to be faster than the step. One calculator jumped between all these structures, which is the likely cause of any warning on its trajectory's energy.", "known_errors": ["Against 15 barriers of small molecules on Ru, Rh, Ir and NiAl, derived from measurements (three are those of functionals that match molecular beams, one of them RPBE), the mean absolute error was 0.41 eV (46% of the mean size) in rev-vdW-DF2, 0.50 (55%) in r²SCAN+rVV10, 0.35 (39%) in optB88-vdW and 0.16 (18%) in RPBE. On average rev-vdW-DF2 put the 7 from the gas 0.56 eV (77%) too low, the 5 splittings on the surface 0.29 eV (31%) too low and the 3 recombinations 0.28 eV (22%) too high. In rev-vdW-DF2, 29 differences between them of over 0.2 eV (0.87 on average) were 58% off, and 86% had the right sign. So rev-vdW-DF2 missed our pass mark (0.2 eV and 25%, with differences under 50% off and 85% right in sign). RPBE met it. Trends between faces are barely tested. No measured case had a halogen, a precursor or a large ligand, or was on Mo or a silicide.", "A random 162 steps were searched again on PET-MAD alone, about three times as hard and from another seed. In rev-vdW-DF2 its top was over 0.1 eV lower (about 14% of a typical barrier) in 24, and that much higher in 11. Only 10 of the lower ones were converged saddles that lead to the products, and those were at most 0.5 eV lower.", "As a test of the program alone, VASP made r²SCAN+rVV10 single points on the same structures for 1099 steps of smaller fragments without spin. Its barriers differed from our DFT code's by a mean 0.004 eV (0.6% of their mean size), and by at most 0.03."], "outcome": "The top is a saddle that was converged on DFT's forces, with a negative curvature along its mode. DFT relaxations from its two sides gave the structures before and after it. Those could stop at 0.05 eV/Å, so either may be a shelf and no true minimum.", "top_above_the_reactants_eV": {"rev-vdW-DF2": 0.7, "r²SCAN+rVV10": 0.78, "optB88-vdW": 0.68, "RPBE": 0.79, "range": "0.11 eV, 15% of their mean size (0.10 eV without RPBE)"}, "reaction_energy_eV": {"rev-vdW-DF2": 0.16, "r²SCAN+rVV10": 0.22, "optB88-vdW": 0.13, "RPBE": 0.19, "range": "0.09 eV, 51% of their mean size (0.09 eV without RPBE)", "signs": "agree"}, "rates": {"about": "By transition-state theory, at kT/h over the highest in free energy of the top and the two sides, with no tunnelling, diffusion or count of equivalent paths. Where two fragments meet, a constant is per site, and is to be multiplied by both coverages. The adsorbate's atoms vibrate harmonically on a rigid slab, with imaginary modes and those under 50 cm⁻¹ raised to that, which understates the entropy of what is loosely bound.", "°C": [200, 300, 400], "forward": {"rev-vdW-DF2_zero_point_change_to_the_top_eV": -0.14, "rev-vdW-DF2_prefactor_over_the_top_at_300_°C_per_s": "3.9e+12", "log10_rate_constant_per_s": {"rev-vdW-DF2": [6.6, 7.7, 8.5], "r²SCAN+rVV10": [5.7, 6.9, 7.8], "optB88-vdW": [6.8, 7.9, 8.6], "RPBE": [5.6, 6.9, 7.8], "range": [1.2, 1.0, 0.8], "range_without_RPBE": [1.1, 1.0, 0.8]}}, "backward": {"rev-vdW-DF2_zero_point_change_to_the_top_eV": -0.03, "rev-vdW-DF2_prefactor_over_the_top_at_300_°C_per_s": "6.4e+12", "log10_rate_constant_per_s": {"rev-vdW-DF2": [7.3, 8.3, 9.0], "r²SCAN+rVV10": [7.1, 8.1, 8.8], "optB88-vdW": [7.2, 8.2, 8.9], "RPBE": [6.6, 7.7, 8.5], "range": [0.7, 0.6, 0.5], "range_without_RPBE": [0.2, 0.2, 0.2]}}}, "in_rev-vdW-DF2": {"apart": {"CH3C*": "C to 2 Al and 1 Ru", "CH2C*": "C to 2 Al and 1 Ru; C to 1 Al", "H*": "H to 1 Al"}, "along_the_path": {"before": {"eV_against_the_top_on_the_structures_mesh": -0.69, "parting_C2–H5_Å": 1.12, "bonded": "C to 2 Al and 1 Ru"}, "top": {"eV_against_the_top_on_the_structures_mesh": 0.0, "parting_C2–H5_Å": 1.85, "bonded": "C to 2 Al and 1 Ru; H to 1 Al"}, "after": {"eV_against_the_top_on_the_structures_mesh": -0.56, "parting_C2–H5_Å": 3.25, "bonded": "C to 2 Al and 1 Ru; C to 1 Al; H to 1 Al"}}, "at_the_top": {"bonds_to_the_slab_Å": {"C1–Al(s)": [1.94, 2.06], "C1–Ru(s)": [2.35], "H5–Al(s)": [1.68]}, "own_bonds_Å": {"C1–C2": 1.39, "C2–H3": 1.1, "C2–H4": 1.12}, "bader_charge_e": -2.02, "bader_charges_e": {"C1": -1.36, "C2": -0.07, "H3": 0.04, "H4": -0.05, "H5": -0.58}, "work_function_eV": {"clean": 3.36, "with_it": 3.6}, "d_band_centre_of_the_bonded_atoms_when_clean_eV": -1.24, "largest_move_of_a_slab_atom_Å": 0.21, "wavenumbers_cm-1": "514i 171 206 299 417 452 530 738 988 1002 1303 1450 1517 2743 3005", "structure_Å": "C1 0.00 0.00 1.07; C2 0.43 0.77 2.14; H3 0.66 0.32 3.11; H4 0.24 1.87 2.22; H5 2.22 1.11 1.89; Ru(s) 0.25 0.57 -1.20; Al(s) -1.81 0.13 0.11; Al(s) 0.63 -1.58 0.15; Al(s) 2.35 1.01 0.21"}}, "run_times": ["a search for a fragment's poses with the learned potential PET-MAD (89 atoms): 115 s on 16 vCPUs (AMD EPYC).", "a search for a step's saddles with the learned potential PET-MAD (89 atoms): 643 s on 16 vCPUs (AMD EPYC).", "rev-vdW-DF2 search for a saddle and its ends in our DFT code, with the learned potential PET-MAD choosing the steps (89 atoms): 555 s on 16 vCPUs (AMD EPYC).", "rev-vdW-DF2 relaxation of a slab in our DFT code (84 atoms): 28 s on 16 vCPUs (AMD EPYC).", "rev-vdW-DF2 single point on a slab in our DFT code, with a search for lower electronic states, 3 runs (84 to 89 atoms): 19 to 327 s each on 16 vCPUs (AMD EPYC).", "r²SCAN+rVV10 single point on a slab in our DFT code, with a search for lower electronic states, 2 runs (84 to 89 atoms): 89 to 185 s each on 16 vCPUs (AMD EPYC).", "optB88-vdW single point on a slab in our DFT code, with a search for lower electronic states, 2 runs (84 to 89 atoms): 42 to 64 s each on 16 vCPUs (AMD EPYC).", "RPBE single point on a slab in our DFT code, with a search for lower electronic states, 2 runs (84 to 89 atoms): 21 to 51 s each on 16 vCPUs (AMD EPYC).", "searches for saddles and their ends with a learned potential, and not DFT (89 atoms): 18 s on one shared H100.", "rev-vdW-DF2 force constants of an adsorbate by finite differences in our DFT code (89 atoms): 513 s on 16 vCPUs (AMD EPYC)."]}